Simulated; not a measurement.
{"formula": "Cu2MoS4", "space_group": "P-42m", "property": "electronic permittivity and Born charges", "method": {"name": "HSE06 perturbation theory, with the ions held, on the structure from r²SCAN+rVV10", "program": "dft", "known_error": "In our tests of HSE06 on 19 crystals without moments, the electronic permittivity was typically 2% from the measured one, and at worst 35% too low."}, "notes": ["The indices and the reflectance, at normal incidence, hold well below the gap and above the vibrations, and the polarisability is by Clausius and Mossotti's relation. A single permittivity is a mean over directions, and the single index and the reflectance follow from the mean electronic permittivity. The principal indices are listed lowest first, and the birefringence is their spread.", "Tensors have x along a and y in the plane of a and b, and a Born tensor is that of the atom at its site's listed position, with a row for each direction of the field.", "The structure's stability wasn't tested in HSE06.", "The remaining notes are on the crystal's structure and ground state.", "r²SCAN+rVV10 puts Cu's and Ag's filled d levels too high, so such a compound's gap is typically 0.6 to 1.1 eV too narrow, and can close."], "caution": "Some of these results are doubtful; see the notes after them.", "structure": {"cell": {"a": 5.36, "c": 5.166}, "sites": [["Cu", "2e", 0.5, 0, 0], ["Mo", "1a", 0, 0, 0], ["S", "4n", 0.2404, 0.2404, 0.2494]], "relaxed_in": "r²SCAN+rVV10", "starting_structure": "a calculated one from the Alexandria database"}, "values": {"electronic_permittivity": 5.79, "refractive_index": 2.41, "principal_refractive_indices": [2.107, 2.542, 2.542], "birefringence": 0.435, "reflectance_below_the_gap": 0.17, "electronic_polarisability_Å3_per_formula_unit": 21.8, "electronic_permittivity_tensor": [[6.46, 0, 0], [0, 6.46, 0], [0, 0, 4.44]], "born_charges_e": [{"site": "Cu", "mean": 0.01, "tensor": [[-0.52, 0, 0], [0, 0.34, 0], [0, 0, 0.21]]}, {"site": "Mo", "mean": 2.34, "tensor": [[2.8, 0, 0], [0, 2.8, 0], [0, 0, 1.41]]}, {"site": "S", "mean": -0.59, "tensor": [[-0.65, -0.6, -0.88], [-0.6, -0.65, -0.88], [-0.53, -0.53, -0.46]]}]}, "ground_state": {"method": "r²SCAN+rVV10", "program": "dft", "energy_above_hull_meV_per_atom": 75, "magnetic_order": "none"}, "notes_on_the_results": {"notes": ["Where the gap without exact exchange is narrow or closed, as it is here, HSE06's electronic permittivity can be far off.", "The remaining notes are on the crystal's structure and ground state.", "Another structure of this formula, one built by analogy with a form of Cu₂WS₄, in space group I-42m, lies 7 meV per atom below the crystal."]}, "run_times": {"this_property": ["HSE06 single point (7 atoms, 36 k-points): 10 s on 16 vCPUs (Intel Xeon).", "HSE06 DFPT permittivity and Born charges with their ground state (7 atoms, 36 k-points, further k-points of its own for the field's response): 40 s on 16 vCPUs (AMD EPYC).", "Together these used 13 vCPU-minutes."]}}